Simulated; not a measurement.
{"formula": "PrRuSi", "space_group": "P4/nmm", "property": "optical response and colour of a metal", "method": {"name": "r²SCAN", "program": "our DFT code", "known_error": "In our tests on 21 metals, its reflectance near 633 nm missed the measured one by 4 percentage points in the median, but by 19 to 28 in copper, TiN and AuAl₂, and in an earlier test by 38 in VN."}, "notes": ["The spectrum is that of independent particles, without local fields or spin–orbit coupling. The free electrons' damping isn't calculated, but taken as 0.1 eV. The transitions between bands are smeared by 0.1 eV, and their lifetimes, which would smooth peaks and dips, are left out.", "A reflectance is a flat surface's at normal incidence, and the colour is that of its mirror reflection in daylight. They and ε are means over polarisations. The film is free-standing and has that mean ε, and the sunlight is AM1.5G. The sphere is far smaller than the wavelength, and a value for a range is a mean over photon energy. The dip is the lowest clear local minimum from 390 to 750 nm, and its place is only rough.", "The 4f electrons of Pr are held in the core, so every transition from or to them is missing.", "The lowest plasmon is taken as the first energy at which ε₁ rises through zero with an ε₂ under 2, or under 5 if that zero is sharp. The strongest peak of energy loss can lie far higher.", "The remaining notes are on the crystal's structure and ground state.", "Pr is calculated as trivalent, with its 4f electrons held in the core, so their moment and levels are left out. Its PAW file is pslibrary's, regenerated with an added f projector that was set by agreement with VASP."], "values": {"unscreened_plasma_energy_of_free_electrons_eV": 3.59, "least_unscreened_plasma_energy_over_polarisations_eV": 3.35, "polarisation_of_plasmon_and_onset": "along c", "lowest_plasmon_eV": 7.93, "interband_onset_eV": null, "reflectance_percent": {"450 nm": 46, "550 nm": 48, "633 nm": 41, "650 nm": 41}, "permittivity_at_633_nm": {"ε1": 8.0, "ε2": 14}, "dip_in_reflectance": {"wavelength_nm": 650, "reflectance_percent": 41}, "interband_ε2": {"0.5 eV": 44, "0.75 eV": 22, "1 eV": 22, "1.25 eV": 16, "1.5 eV": 14, "2 eV": 15, "3 eV": 12, "5 eV": 10}, "colour_CIELAB": {"L*": 74, "a*": -5, "b*": 1, "C*": 5}, "sunlight_absorbed_by_an_opaque_piece_percent": 50, "daylight_through_a_10_nm_film_percent": 26, "width_of_hyperbolic_range_eV": 0.0, "absorption_of_a_small_sphere_in_water_um2_per_um3": {"400 to 700 nm": 15, "700 to 1350 nm": 7.5}, "mean_interband_ε2_from_800_to_2500_nm": 21}, "structure": {"origin_choice": 2, "cell": {"a": 4.221, "c": 7.083}, "sites": [["Pr", "2c", 0.25, 0.25, 0.3181], ["Ru", "2a", 0.75, 0.25, 0], ["Si", "2c", 0.25, 0.25, 0.8338]], "relaxed_in": "r²SCAN", "starting_structure": "a measured one from the Crystallography Open Database"}, "ground_state": {"method": "r²SCAN", "program": "our DFT code", "energy_above_hull_meV_per_atom": 0, "magnetic_order_without_4f_moments": "none"}, "notes_on_the_results": {"notes": ["The free electrons' plasma energy is 3.59 eV (3.3 across c and 4.0 along c). The plasmon is given for light polarised along c, where the crystal conducts best. That polarisation's ε₁ first rises through zero at 1.74 eV, but with an ε₂ of 8.1 that is too damped to count as a plasmon. The lowest zero that is sharp, or has little loss, is the plasmon at 7.93 eV. By axis, the lowest plasmons are: none under 8 eV (a zero at 0.79 eV is too damped) across c and 7.93 eV (a zero at 1.74 eV is too damped) along c.", "Up to 8 eV, the mean ε₂ of the transitions between bands has local peaks of 18 at 2.2 eV, 11 at 4.8 eV and 6.4 at 7.5 eV. For light polarised along c, the ε₂ of the transitions between bands is already over 1 at 0.3 eV, the lowest energy that is looked at, so no onset is given. A clear window, in which it stays under 1 just above the plasmon, is looked for only where the plasmon lies under 5 eV.", "At 633 nm, by axis, ε is 9.7 + 17i across c and 4.5 + 8.2i along c. Depending on the polarisation, it reflects 46% across c and 33% along c, a contrast of 13 points.", "Between 0.5 and 5 eV, a small sphere of it in water absorbs with its most prominent peak at 3.60 eV, where its cross-section for each volume is 36 μm² per μm³ and ε is −0.32 + 8.3i for the polarisation that absorbs most. By 5 eV that cross-section has risen further, to 47. The sphere's plasmon needs ε₁ near −3.5 and a small ε₂.", "From 0.80 eV to 1.74 eV, ε₁ is negative for one polarisation and positive for another, and that is the widest of several such stretches. But to count as hyperbolic it has to be larger in size than ε₂ in both, and no such range is 0.05 eV wide. Within that stretch it comes nearest at 1.24 eV, where ε is 9.0 + 16i across c and −16 + 18i along c."]}, "run_times": {"this_property": ["Our DFT code, r²SCAN single point with independent-particle optics (6 atoms, 486 k-points, 57 empty bands): 4.3 min on 4 vCPUs (AMD EPYC)."]}}